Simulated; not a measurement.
{"formula": "TiNbMoAl", "space_group": "P4mm", "property": "orbital make-up of the electronic states", "method": {"name": "r²SCAN, with Löwdin's projections of the states", "program": "our DFT code", "known_error": "In our tests on 61 crystals, our DFT code and VASP agreed within 0.05 eV on a centre and 1 point on a share nine times in ten, but another choice of orbitals often changes a share by 10 to 60% of itself, and typically moves a centre by 0.1 eV, or by 0.3 for an early metal's d and 0.7 for a metal's p."}, "notes": ["Our DFT code projects the states on free atoms' orbitals, made orthogonal by Löwdin's method, and our own script averages over energy, so counts and shares are approximate.", "A shell's centre is the mean energy of the middle 80% of its filled states, over all its element's atoms, and its marks are the means around their 10% and 90% points. Its count includes its share of the bonds, so a formally empty shell has one too.", "Energies are from the Fermi level, and states are counted down to −17 eV. A shell may have gaps between its marks, so its centre is a mean and needn't be a level. Weight in a distant band can pull a mark far out, and the centre too.", "Densities of states are of both spins, and are converged to about 5%, except beside narrow peaks and in dips. Those at the Fermi level are averaged over about 0.1 eV, so beside a steep edge they take in its tail.", "The rest of the states lies in shells that aren't named, such as most elements' outer s, or in no orbital, as between the atoms. Most metals' empty p shells aren't projected on, so their neighbours' counts and shares take in part of that weight."], "values": {"filled_shells": {"Ti 3d": {"electrons_per_atom": 2.8, "centre_eV": -1.74, "lower_mark_eV": -3.7, "upper_mark_eV": -0.5}, "Nb 4d": {"electrons_per_atom": 4.3, "centre_eV": -2.15, "lower_mark_eV": -4.2, "upper_mark_eV": -0.5}, "Mo 4d": {"electrons_per_atom": 5.3, "centre_eV": -2.04, "lower_mark_eV": -3.6, "upper_mark_eV": -0.7}, "Al 3p": {"electrons_per_atom": 2.4, "centre_eV": -2.69, "lower_mark_eV": -5.6, "upper_mark_eV": -0.7}}, "states_at_the_fermi_level_per_eV_per_atom": 0.4, "mean_states_per_eV_per_atom_in_ranges_from_the_fermi_level": {"−1.5 to 0 eV": 0.91, "−0.3 to 0 eV": 0.58, "0 to 0.3 eV": 0.36, "0 to 1.5 eV": 0.83}, "shares_at_the_fermi_level_percent": {"Nb 4d": 37, "Ti 3d": 24, "Mo 4d": 15, "Al 3p": 11, "the rest": 13}, "states_at_the_fermi_level_per_eV_per_atom_of_its_element": {"Ti 3d": 0.39, "Nb 4d": 0.59, "Mo 4d": 0.24, "Al 3p": 0.17}}, "structure": {"cell": {"a": 3.269, "c": 6.141}, "sites": [["Ti", "1a", 0, 0, 0], ["Nb", "1a", 0, 0, 0.4758], ["Mo", "1b", 0.5, 0.5, 0.234], ["Al", "1b", 0.5, 0.5, 0.7418]], "relaxed_in": "r²SCAN", "starting_structure": "a calculated one from the Alexandria database"}, "ground_state": {"method": "r²SCAN", "program": "our DFT code", "energy_above_hull_meV_per_atom": 17, "magnetic_order": "none"}, "notes_on_the_results": {"notes": ["Within 1.5 eV of the Fermi level the density of states, per eV and atom and averaged over about 0.1 eV, is highest (1.51) at +1.20 eV. Within 1.5 eV of the Fermi level it is lowest (0.33) at +0.10 eV."]}, "run_times": {"this_property": ["Our DFT code, r²SCAN single point with density of states (4 atoms, 726 k-points, 4,400-point k-mesh for the density of states): 26 s on 4 vCPUs (AMD EPYC)."]}}